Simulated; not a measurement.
{"formula": "Sc4Co2IrCu", "space_group": "R-3m", "property": "magnetic moments under pressure", "method": {"name": "r²SCAN, from cells of slightly less and more volume with the shape and atoms relaxed, at 0 K", "program": "dft", "known_error": "In our tests of r²SCAN on three strongly magnetic metals, the net moment's fall with pressure was within 12% of the measured one in two of them, but three times too small in YFe₂, and in 29 crystals whose d ln m/d ln V was 1 or more, another meta-GGA found no magnetic order in half, and typically differed by a factor of two in the rest."}, "notes": ["The values leave out spin–orbit coupling.", "The remaining notes are on the crystal's structure and ground state.", "r²SCAN puts the magnetic metals Cr, Fe and Co too low in energy beside many of their compounds, so one that has been made can seem unstable, most of all where that element is among its competing phases.", "r²SCAN can give a metal moments that are too large, or that the real one lacks, and can choose the wrong order."], "values": {"log_moment_slope_with_log_volume": 1.47, "hydrostatic_bulk_modulus_GPa": 109}, "structure": {"cell": {"a": 4.521, "c": 22.203}, "sites": [["Sc", "6c", 0, 0, 0.1233], ["Sc", "6c", 0, 0, 0.3737], ["Co", "6c", 0, 0, 0.25], ["Ir", "3a", 0, 0, 0], ["Cu", "3b", 0, 0, 0.5]], "relaxed_in": "r²SCAN", "starting_structure": "a calculated one from the Alexandria database"}, "ground_state": {"method": "r²SCAN", "program": "dft", "energy_above_hull_meV_per_atom": 21, "magnetic_order": "antiferromagnetic"}, "notes_on_the_results": {"notes": ["With 2% less and more volume (steps of 0.02 in ln V), and the shape and atoms relaxed, in the same magnetic order, the pressure changes by +2.26 and −2.10 GPa, which is a bulk modulus of 109 GPa. Each 1% of volume changes a by 0.33% and c by 0.33%.", "The integral of the spin density's size, which is 0.50 μB per atom, changes by −3.04% when squeezed and by +2.82% when stretched, so d ln m/d ln V is 1.47."]}, "run_times": {"this_property": ["r²SCAN relaxation in a fixed cell, 7 runs (16 atoms, 336 k-points, spin-polarised): from 39 s (2 steps) to 64 s (3 steps) on 16 vCPUs (AMD EPYC), summing to 6.4 min."]}}